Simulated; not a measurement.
{"material": "Fm-3m Ir₂P(100) on Fd-3m YIr₂(100)", "family": "joints between two conductors", "design": {"substrate": "YIr2", "film": "Ir2P", "fit": 1}, "method": "One abrupt interface between two stoichiometric slabs in vacuum, at 0 K, with the film strained to the substrate. Indices are on the axes of each space group's standard setting. Each crystal was relaxed beforehand in r²SCAN+rVV10 in VASP. The learned potential PET-MAD ranked its faces and endings, and with D3 chose the arrangement, and but for magnetic metals and some other magnets set the film's thinning and inner displacements and each slab's far face, which DFT holds as they are. r²SCAN+rVV10 in our DFT code (PAW, 480 eV, dipole correction) relaxed up to 6 Å on each side of the interface, and the same atoms of each slab alone, for up to three pairs of endings. The values are those of the pair with the highest work of separation less the cost of its two cuts, which is the potential's less what the bare slabs gain in DFT.", "check_against_measurements": {"summary": "The works were compared with published values for 30 pairs. The 6 pairs of solid elements, whose values rest on estimated surface energies, were 0.27 J/m² off (root mean square), but the 24 of a metal on a carbide, nitride or boride, mostly measured as liquid drops and then raised by 28% (the median by which the solid metals' calculated surface energies exceed their liquids' measured surface tensions), were 1.3 J/m² too high on average, and their differences hardly beat predicting none (1.15 against 1.26 J/m²). The work functions of 41 faces, nearly all of elements, were 0.31 eV off, and 0.11 eV too low on average. Works between other compounds, and the distance, are unchecked. About a fifth of the library was added after this comparison: most of its magnets, ordered alloys and semimetals, every crystal of over 24 atoms, and those with Pr, Nd or a noble gas.", "properties": {"work of separation": {"bar": "missed, with an error in a change of 1.18 J/m², against a bar of 0.45 and 1.44 for predicting no change", "least_change_taken_as_resolved": "1.45 J/m²"}, "contact potential": {"bar": "missed, with an error in a change of 0.41 eV, against a bar of 0.30 and 0.82 for predicting no change", "least_change_taken_as_resolved": "0.45 eV"}}}, "warnings": ["Nothing tests how far the two crystals would react in time, or whether this interface could be grown. Other faces, endings or oxygen contents can give very different values."], "caution": "Some of these results are doubtful; see the notes after them.", "substrate": {"formula": "YIr2", "space_group": "Fd-3m", "lattice_lengths_A": [7.514, 7.514, 7.514], "face": "(100)", "cells_in_the_ending": 1, "outer_planes_before_relaxing": "Y, Ir₂ at 0.9 Å, Y at 1.9 Å, Ir₂ at 2.8 Å", "on_the_relaxed_bare_face": "each element's outermost atom lies at a depth of 0.0 Å for Y and 0.9 Å for Ir", "bare_work_function_eV": 3.26}, "film": {"formula": "Ir2P", "space_group": "Fm-3m", "lattice_lengths_A": [5.531, 5.531, 5.531], "face": "(100)", "cells_in_the_ending": 1, "outer_planes_before_relaxing": "Ir₂, P at 1.4 Å, Ir₂ at 2.8 Å", "on_the_relaxed_bare_face": "each element's outermost atom lies at a depth of 0.0 Å for Ir and 1.3 Å for P", "note": "The lattice lengths are the unstrained crystal's, and the bare levels the strained film's.", "bare_work_function_eV": 5.25}, "fit": "2 cells of Ir₂P(100) on 1 of YIr₂(100), with [010] along [011], in 28.2 Å² and 51 atoms; the film is strained by −3.9% and −3.9% in the plane and +1.3% along its normal", "values": {"work_of_separation_J_per_m2": 4.28, "shortest_distance_across_A": 2.63, "contact_potential_eV": 1.99}, "standard_errors": {"work_of_separation_J_per_m2": 0.04, "contact_potential_eV": 0.74}, "definitions": {"work_of_separation_J_per_m2": "The energy to part the interface into two relaxed slabs, with the film still strained.", "shortest_distance_across_A": "The shortest distance between an atom of the substrate and one of the film.", "contact_potential_eV": "The film's work function less the substrate's, on the bare faces that join.", "standard_errors": "Rough allowances for tied endings, a field in a slab, charge in r²SCAN's bands or a semimetal's gap on the k-mesh. They aren't statistical, and leave out the method's own error."}, "search": ["the learned potential PET-MAD, with D3's dispersion, relaxed 48 placings of 6 pairs of endings, and has a work of separation of 4.44 J/m² for this one", "YIr₂ ends, before relaxing and in one cell of its face, in Y, Ir₂ at 0.9 Å, Y at 1.9 Å, Ir₂ at 2.8 Å", "Ir₂P ends, before relaxing and in one cell of its face, in Ir₂, P at 1.4 Å, Ir₂ at 2.8 Å"], "other_endings": ["in the same DFT with YIr₂ ending in Ir₂, Y at 0.9 Å, Ir₂ at 1.9 Å, Y at 2.8 Å, which ranks 0.06 J/m² behind: contact potential +0.51 eV and work of separation 4.20 J/m², with a bare work function of 4.73 eV for YIr₂ and Ir–Ir nearest across (its joined cell's furthest atom, of Y, moved 0.24 Å)", "in the same DFT with YIr₂ ending in Ir, Y at 0.9 Å, Ir₂ at 1.9 Å, Y at 2.8 Å (the cut goes through a plane of Ir₂, and leaves it partly filled, with Ir), which ranks 0.35 J/m² behind: contact potential +1.47 eV and work of separation 4.15 J/m², with a bare work function of 3.77 eV for YIr₂ and Ir–Ir nearest across (its joined cell's furthest atom, of Ir, moved 1.75 Å; less sure, for a rearranged joined cell)", "another pair of endings ties with the first, in this ranking or in the potential's alone, so its values could have come first"], "bonding": "shortest distance across 2.63 Å (Ir–Ir, the film's atom first); contacts within 1.17 times their covalent radii and 0.7 Å of both atoms' shortest: Ir–Ir 21.3 per nm² at 2.63–2.97 Å, Ir–Y 21.3 per nm² at 2.70–3.28 Å, P–Y 3.5 per nm² at 3.21 Å", "structure": {"cell_A": [[5.313, 0.0, 0.0], [0.0, 5.313, 0.0], [0.0, 0.0, 40.32]], "symbols": "Ir Ir Y Ir Ir Y Ir Ir Y Ir Ir Y Ir Ir Y Ir Ir Y Ir Ir Y P Ir Ir P Ir Ir P Ir Ir P Ir Ir P Ir Ir P Ir Ir P Ir Ir P Ir Ir P Ir Ir P Ir Ir", "substrate_atoms": 21, "positions_from_the_learned_potential_A": [[2.66, 1.27, 7.07], [2.66, 4.03, 7.08], [5.31, 0.0, 7.66], [1.29, 2.65, 8.78], [4.02, 2.66, 8.79], [2.66, 0.0, 9.68], [0.0, 4.01, 10.65], [0.0, 1.3, 10.64], [2.66, 2.66, 11.58], [3.98, -0.0, 12.55], [1.33, -0.0, 12.55], [-0.0, 2.66, 13.49], [2.66, 1.33, 14.43], [2.64, 3.99, 14.45], [5.31, 0.01, 15.36], [1.32, 2.64, 16.31], [4.01, 2.66, 16.29], [2.65, 0.02, 17.28], [0.02, 4.08, 18.16], [5.31, 1.38, 18.27], [2.72, 2.68, 19.0], [5.03, 1.43, 33.25], [3.7, 0.1, 31.9], [1.04, 0.1, 31.9], [2.37, 1.43, 30.51], [1.04, 0.1, 29.08], [1.04, 2.76, 29.08], [5.03, 1.43, 27.7], [1.04, 2.76, 26.3], [1.04, 0.11, 26.3], [2.33, 1.41, 24.89], [1.03, 0.05, 23.38], [3.65, 0.06, 23.47], [4.93, 1.34, 22.05], [0.26, 2.83, 20.5], [1.0, 0.04, 20.43], [2.37, 4.09, 33.25], [1.05, 2.76, 31.9], [3.7, 2.76, 31.9], [5.03, 4.09, 30.51], [3.7, 2.76, 29.08], [3.7, 0.1, 29.08], [2.37, 4.09, 27.7], [3.7, 0.11, 26.3], [3.7, 2.76, 26.3], [5.06, 4.11, 24.9], [3.71, 2.75, 23.65], [1.02, 2.73, 23.41], [2.47, 4.02, 21.84], [3.77, 5.04, 20.15], [2.63, 1.72, 21.53]], "relaxed_positions_A": [[2.66, 1.27, 7.07], [2.66, 4.03, 7.08], [5.31, 0.0, 7.66], [1.29, 2.65, 8.78], [4.02, 2.66, 8.79], [2.66, 0.0, 9.68], [0.0, 4.01, 10.65], [0.0, 1.3, 10.64], [2.66, 2.66, 11.58], [3.98, 0.0, 12.55], [1.33, 0.0, 12.55], [0.0, 2.66, 13.49], [2.67, 1.32, 14.45], [2.65, 4.01, 14.46], [5.31, 0.0, 15.36], [1.34, 2.65, 16.3], [4.02, 2.63, 16.28], [2.65, -0.0, 17.31], [0.04, 4.04, 18.17], [5.35, 1.36, 18.25], [2.78, 2.65, 19.02], [5.03, 1.44, 33.35], [3.7, 0.11, 32.0], [1.04, 0.11, 32.0], [2.37, 1.44, 30.61], [1.04, 0.11, 29.18], [1.04, 2.77, 29.18], [5.03, 1.44, 27.8], [1.04, 2.77, 26.4], [1.04, 0.11, 26.4], [2.32, 1.41, 24.97], [1.04, 0.11, 23.37], [3.66, 0.08, 23.5], [4.92, 1.45, 22.12], [0.34, 2.81, 20.48], [0.98, 0.06, 20.43], [2.37, 4.09, 33.35], [1.04, 2.77, 32.0], [3.7, 2.77, 32.0], [5.03, 4.1, 30.61], [3.7, 2.77, 29.18], [3.7, 0.11, 29.18], [2.37, 4.1, 27.8], [3.7, 0.11, 26.4], [3.7, 2.77, 26.4], [5.07, 4.14, 24.95], [3.69, 2.77, 23.75], [1.03, 2.78, 23.48], [2.47, 4.09, 21.87], [3.75, 5.05, 20.15], [2.64, 1.77, 21.57]], "largest_force_eV_per_A": 0.065}, "notes_on_the_results": {"warnings": ["The joined cell has rearranged, moving an atom of Ir in Ir₂P by 1.7 Å, and another search could end elsewhere."]}, "run_times": ["structure search with the learned potential PET-MAD and D3 (51 atoms): 149 s on 16 vCPUs (AMD EPYC).", "r²SCAN+rVV10 relaxation of a slab in our DFT code, 7 runs (21 to 51 atoms): 35 to 497 s each on 16 vCPUs (AMD EPYC, Intel Xeon).", "r²SCAN+rVV10 single point of a slab in our DFT code, 7 runs (21 to 51 atoms): 19 to 163 s each on 16 vCPUs (AMD EPYC, Intel Xeon)."]}